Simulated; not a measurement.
{"formula": "HfZrCo2Sb2", "space_group": "Pm", "property": "electric field gradients and quadrupole couplings", "method": {"name": "r²SCAN", "program": "dft", "known_error": "In our tests on 74 crystals, 83 quadrupole couplings of various elements lay typically 10% from the measured ones, and within 25% four times in five, though small ones can be far off."}, "notes": ["The gradients are for atoms at rest. Vzz is the tensor's principal value of largest size. A coupling is the size of eQVzz/h, for the isotope's tabulated quadrupole moment Q (Stone, IAEA, INDC(NDS)-0833, 2021). A site's number counts its element's sites in the structure's order.", "Spin–orbit coupling is left out, which can move the gradients at and beside Hf and Sb. In our tests it moved some heavy elements' by next to nothing, and Bi's in Bi₂Se₃ by over half.", "The remaining notes are on the crystal's structure and ground state.", "The gap in r²SCAN is typically 20 to 30% too narrow, by our tests."], "caution": "Some of these results are doubtful; see the notes after them.", "values": {"sites": {"Hf1": {"Vzz_1e21_V_per_m2": 0.145, "asymmetry": 0.94, "isotope": "177Hf", "quadrupole_coupling_size_MHz": 11.8, "highest_NQR_line_MHz": 2.3}, "Hf2": {"Vzz_1e21_V_per_m2": 0.68, "asymmetry": 0.15, "isotope": "177Hf", "quadrupole_coupling_size_MHz": 55.2, "highest_NQR_line_MHz": 11.8}, "Hf3": {"Vzz_1e21_V_per_m2": 0.163, "asymmetry": 0.2, "isotope": "177Hf", "quadrupole_coupling_size_MHz": 13.3, "highest_NQR_line_MHz": 2.84}, "Hf4": {"Vzz_1e21_V_per_m2": -0.24, "asymmetry": 0.68, "isotope": "177Hf", "quadrupole_coupling_size_MHz": 19.5, "highest_NQR_line_MHz": 3.97}, "Zr1": {"Vzz_1e21_V_per_m2": -0.151, "asymmetry": 0.64, "isotope": "91Zr", "quadrupole_coupling_size_MHz": 0.643, "highest_NQR_line_MHz": 0.18}, "Zr2": {"Vzz_1e21_V_per_m2": -0.075, "asymmetry": 0.78, "isotope": "91Zr", "quadrupole_coupling_size_MHz": 0.317, "highest_NQR_line_MHz": 0.087}, "Zr3": {"Vzz_1e21_V_per_m2": -0.27, "asymmetry": 0.55, "isotope": "91Zr", "quadrupole_coupling_size_MHz": 1.14, "highest_NQR_line_MHz": 0.326}, "Zr4": {"Vzz_1e21_V_per_m2": 0.102, "asymmetry": 0.59, "isotope": "91Zr", "quadrupole_coupling_size_MHz": 0.433, "highest_NQR_line_MHz": 0.123}, "Co1": {"Vzz_1e21_V_per_m2": -0.058, "asymmetry": 0.83, "isotope": "59Co", "quadrupole_coupling_size_MHz": 0.589, "highest_NQR_line_MHz": 0.117}, "Co2": {"Vzz_1e21_V_per_m2": -0.04, "asymmetry": 0.98, "isotope": "59Co", "quadrupole_coupling_size_MHz": 0.405, "highest_NQR_line_MHz": 0.078}, "Co3": {"Vzz_1e21_V_per_m2": -0.147, "asymmetry": 0.21, "isotope": "59Co", "quadrupole_coupling_size_MHz": 1.49, "highest_NQR_line_MHz": 0.318}, "Co4": {"Vzz_1e21_V_per_m2": 0.139, "asymmetry": 0.1, "isotope": "59Co", "quadrupole_coupling_size_MHz": 1.42, "highest_NQR_line_MHz": 0.303}, "Co5": {"Vzz_1e21_V_per_m2": 0.086, "asymmetry": 0.87, "isotope": "59Co", "quadrupole_coupling_size_MHz": 0.872, "highest_NQR_line_MHz": 0.172}, "Co6": {"Vzz_1e21_V_per_m2": 0.068, "asymmetry": 0.3, "isotope": "59Co", "quadrupole_coupling_size_MHz": 0.692, "highest_NQR_line_MHz": 0.147}, "Co7": {"Vzz_1e21_V_per_m2": 0.078, "asymmetry": 0.96, "isotope": "59Co", "quadrupole_coupling_size_MHz": 0.794, "highest_NQR_line_MHz": 0.153}, "Co8": {"Vzz_1e21_V_per_m2": -0.058, "asymmetry": 0.96, "isotope": "59Co", "quadrupole_coupling_size_MHz": 0.586, "highest_NQR_line_MHz": 0.113}, "Sb1": {"Vzz_1e21_V_per_m2": 2.2, "asymmetry": 0.11, "Vzz_axis": "at 54° to its shortest bond (to Co)", "isotope": "121Sb", "quadrupole_coupling_size_MHz": 28.9, "highest_NQR_line_MHz": 8.64}, "Sb2": {"Vzz_1e21_V_per_m2": 1.4, "asymmetry": 0.2, "Vzz_axis": "at 77° to its shortest bond (to Co)", "isotope": "121Sb", "quadrupole_coupling_size_MHz": 18.4, "highest_NQR_line_MHz": 5.49}, "Sb3": {"Vzz_1e21_V_per_m2": -1.24, "asymmetry": 0.98, "isotope": "121Sb", "quadrupole_coupling_size_MHz": 16.3, "highest_NQR_line_MHz": 4.33}, "Sb4": {"Vzz_1e21_V_per_m2": -1.08, "asymmetry": 0.2, "Vzz_axis": "towards a neighbouring Co", "isotope": "121Sb", "quadrupole_coupling_size_MHz": 14.2, "highest_NQR_line_MHz": 4.23}, "Sb5": {"Vzz_1e21_V_per_m2": -1.16, "asymmetry": 0.16, "Vzz_axis": "towards a neighbouring Co", "isotope": "121Sb", "quadrupole_coupling_size_MHz": 15.3, "highest_NQR_line_MHz": 4.56}, "Sb6": {"Vzz_1e21_V_per_m2": -1.21, "asymmetry": 0.82, "Vzz_axis": "at 54° to its shortest bond (to Co)", "isotope": "121Sb", "quadrupole_coupling_size_MHz": 15.9, "highest_NQR_line_MHz": 4.32}, "Sb7": {"Vzz_1e21_V_per_m2": -1.38, "asymmetry": 0.43, "Vzz_axis": "along c", "isotope": "121Sb", "quadrupole_coupling_size_MHz": 18.2, "highest_NQR_line_MHz": 5.27}, "Sb8": {"Vzz_1e21_V_per_m2": -2.17, "asymmetry": 0.02, "Vzz_axis": "at 54° to its shortest bond (to Co)", "isotope": "121Sb", "quadrupole_coupling_size_MHz": 28.5, "highest_NQR_line_MHz": 8.55}}}, "structure": {"cell": {"a": 8.552, "b": 4.275, "c": 12.828, "beta": 109.47}, "sites": [["Hf", "1a", 0, 0, 0], ["Hf", "1a", 0.25, 0, 0.4999], ["Hf", "1a", 0.5, 0, 0.9996], ["Hf", "1b", 0.125, 0.5, 0.7499], ["Zr", "1a", 0.7501, 0, 0.5], ["Zr", "1b", 0.3749, 0.5, 0.2497], ["Zr", "1b", 0.6252, 0.5, 0.75], ["Zr", "1b", 0.8751, 0.5, 0.2501], ["Co", "1a", 0.1876, 0, 0.8749], ["Co", "1a", 0.4367, 0, 0.3751], ["Co", "1a", 0.6878, 0, 0.8756], ["Co", "1a", 0.9387, 0, 0.3754], ["Co", "1b", 0.0622, 0.5, 0.124], ["Co", "1b", 0.3116, 0.5, 0.6249], ["Co", "1b", 0.5618, 0.5, 0.1238], ["Co", "1b", 0.8138, 0.5, 0.6256], ["Sb", "1a", 0.1249, 0, 0.2497], ["Sb", "1a", 0.3737, 0, 0.7499], ["Sb", "1a", 0.6246, 0, 0.2491], ["Sb", "1a", 0.8769, 0, 0.7509], ["Sb", "1b", 0.0017, 0.5, 0.5007], ["Sb", "1b", 0.2496, 0.5, 0.999], ["Sb", "1b", 0.4987, 0.5, 0.5001], ["Sb", "1b", 0.75, 0.5, 0.9999]], "relaxed_in": "r²SCAN", "starting_structure": "a calculated one from the Open Quantum Materials Database"}, "ground_state": {"method": "r²SCAN", "program": "dft", "energy_above_hull_meV_per_atom": 0, "magnetic_order": "none"}, "notes_on_the_results": {"notes": ["By Löwdin's projections, Sb1's p orbital along the axis of Vzz holds 1.25 electrons, and the two across it 1.25 each on average; Sb2's p orbital along the axis of Vzz holds 1.24 electrons, and the two across it 1.25 each on average; Sb8's p orbital along the axis of Vzz holds 1.25 electrons, and the two across it 1.24 each on average. These counts move charge from anions to cations, so they compare only between sites with like neighbours, and to about 0.03 electron. In our tests an imbalance of under 0.2 electron followed the gradient poorly.", "Where the asymmetry is near 1, Vzz's sign and axis say little."]}, "run_times": {"this_property": ["r²SCAN single point with electric field gradients (24 atoms, 100 k-points): 71 s on 16 vCPUs (AMD EPYC).", "r²SCAN single point (24 atoms, 100 k-points): 92 s on 16 vCPUs (AMD EPYC).", "Together these used 43 vCPU-minutes."]}}